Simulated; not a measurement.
{"title": "The binding of Ni–F pairs in Cu", "host": {"structure": "face-centred cubic", "space_group": "Fm-3m (225)", "sites_in_the_supercell": 108, "its_shortest_side_Å": 10.7}, "method": "Plane-wave PAW DFT in VASP 6.6.1, at 0 K and with no zero-point energy, in one periodic supercell of the ideal crystal. The learned potential PET-MAD proposed starts, and r²SCAN relaxed them. PBEsol and RPBE are single points on those structures, scaled to each one's own volume, and might themselves prefer others. All three share r²SCAN's corrections for a denser k-mesh and for elastic images. Relaxations were at a fixed lattice, at 420 eV on a 2×2×2 shifted mesh. The pairs' began shaken, and any symmetry that they nearly ended with was then made exact. The guests' values are from final single points at 500 eV, on a 4×4×4 shifted mesh, with Gaussian smearing of 0.2 eV extrapolated to none. The denser mesh is 6×6×6 shifted, with r²SCAN's density held, so VASP warns of its stress and forces, which aren't used. The potential relaxed 27 placings of the pair, and r²SCAN 5 of those: the nearest few, and the potential's lowest. So a lower form, or a bound one further apart, can have been missed. Sites are compared without the correction for images, with a replaced atom going to the bulk. Alone, Ni was relaxed with spin. No lone moment over 0.15 μB lasted, so the pairs were first relaxed without spin, and their final points started with moments of one sign. A run with spin began with a few cycles of PBEsol+U, which aren't meant to converge, so that its moments started full. No value has a U.", "definitions": "A binding energy is the total energy of the two lone guests' cells, less that of the pair's cell and the perfect one, so it's positive where they attract. It's corrected for each cell's elastic energy with its periodic images, by point dipoles in an anisotropic continuum, from r²SCAN's stresses and stiffness in all three methods. Each guest is on the site that r²SCAN found lowest for it alone, of those listed as tried, and may shift in a pair. Only the lowest place of each sort is given, and another, such as a second kind of void, can lie within 0.03 eV. The host lacks only the atoms that the guests replace. No further vacancy, antisite or third guest takes part, and nothing precipitates, though any of those may lie far lower. Spins are collinear, with no spin–orbit coupling. A relaxation volume is that by which the free crystal would swell, and a moment is that in the atom's own sphere. A guest's neighbours are the host's atoms up to 0.35 Å beyond its nearest. A lone guest's offset of under 0.1 Å from its site may only be left from a shaken start.", "lab_check": "Pairs of two substitutional guests narrowly missed one of our marks against measurements. For five first-neighbour pairs of In in Cu and Ag, measured by perturbed angular correlation (tabulated by Baumvol et al., Phys. Rev. B 22, 5115), r²SCAN's mean error is 0.032 eV, or 29% of their mean binding, where the mark was 30%. But its mean error in their differences is 78% of the mean difference, where the mark was 70%. The sign is right in those five, and in five of six others of In in Ag (measured by Sternik and Królas). The sixth, In–Mn, attracts in the lab, while r²SCAN finds next to no binding. No other host, and no non-metal guest, was checked.", "known_errors": "The cell's size is probably the largest error. Going from 108 to 256 atoms moved r²SCAN's binding energy of the closest pair by 0.004 eV (2%) for Al–Al in Cu and 0.005 (10%) for Cu–Cu in Al, but by 0.08 (48%) for Ti–O in Al, whose greatest fell by 0.06 (60%). So one of under about 0.1 eV may be the cell's, even where the methods agree. Relaxing at the coarser settings can leave 0.02 eV, which is 20% of a weak binding of 0.1 eV. In five cases, denser meshes moved r²SCAN's by up to 0.024 eV (at most 14% of a case's largest), and the other two methods', with the shared correction, by up to 0.04 (at most 42%). In two, a higher cutoff with harder datasets moved them by up to 0.008 eV (5%). Those tests moved a lone guest's relaxation volume by up to 1.3 Å³ (20%). A harder search with the same potential, from another seed, found no lower pair in 6 of 6 cases. All these tests were in Al or Cu, but for one of the self-consistent mesh in Mo. Halving the smearing moves a binding energy by 0.005 eV on average (5% of a weak one), and by up to 0.025. No second code has repeated these values.", "host's_volume_per_atom_Å³": {"r²SCAN": 11.39, "PBEsol": 11.31, "RPBE": 12.41}, "lone_guests_in_r²SCAN": {"Ni": {"site": "in place of Cu", "neighbours_Å": "12 Cu at 2.52", "off_its_site_Å": 0.0, "Bader_charge": -0.06, "moment_μB": 0.0, "relaxation_volume_Å³": -1.1, "principal_elastic_dipoles_eV": [-1.1, -1.1, -1.1]}, "F": {"site": "in place of Cu", "other_sites_tried_eV_above_it": {"between the sites": 0.93}, "neighbours_Å": "1 Cu at 2.26, 2 Cu at 2.35, 1 Cu at 2.45, 2 Cu at 2.49", "off_its_site_Å": 0.36, "Bader_charge": -0.75, "relaxation_volume_Å³": 0.9, "principal_elastic_dipoles_eV": [0.8, 0.9, 1.0]}}, "pairs": [{"distance_Å": 2.07, "binding_energy_eV": {"r²SCAN": -0.107, "PBEsol": -0.121, "RPBE": -0.12}, "of_which_the_corrections_eV": {"for_images": 0.0, "to_the_densest_mesh": -0.007}, "r²SCAN": {"their_sites'_distance_Å": 2.53, "shared_neighbours": 4, "host's_largest_move_Å": 0.06, "Ni": {"neighbours_Å": "1 Cu at 2.47, 1 Cu at 2.50, 3 Cu at 2.51, 1 Cu at 2.52, 1 Cu at 2.54, 1 Cu at 2.57, 2 Cu at 2.58, 1 Cu at 2.59", "off_its_site_Å": 0.03, "Bader_charge": 0.1, "moment_μB": 0.36}, "F": {"neighbours_Å": "1 Cu at 2.30, 1 Cu at 2.35, 1 Cu at 2.40, 1 Cu at 2.45, 1 Cu at 2.52", "off_its_site_Å": 0.5, "Bader_charge": -0.74, "moment_μB": 0.02}}}, {"distance_Å": 2.09, "binding_energy_eV": {"r²SCAN": -0.114, "PBEsol": -0.131, "RPBE": -0.128}, "of_which_the_corrections_eV": {"for_images": 0.0, "to_the_densest_mesh": -0.007}, "r²SCAN": {"their_sites'_distance_Å": 2.53, "shared_neighbours": 4, "host's_largest_move_Å": 0.07, "Ni": {"neighbours_Å": "1 Cu at 2.47, 2 Cu at 2.50, 1 Cu at 2.51, 2 Cu at 2.52, 1 Cu at 2.54, 2 Cu at 2.56, 2 Cu at 2.59", "off_its_site_Å": 0.03, "Bader_charge": 0.08, "moment_μB": 0.16}, "F": {"neighbours_Å": "2 Cu at 2.27, 1 Cu at 2.39, 2 Cu at 2.51", "off_its_site_Å": 0.54, "Bader_charge": -0.74, "moment_μB": 0.01}}}, {"distance_Å": 3.0, "binding_energy_eV": {"r²SCAN": -0.113, "PBEsol": -0.12, "RPBE": -0.115}, "of_which_the_corrections_eV": {"for_images": 0.0, "to_the_densest_mesh": -0.01}, "r²SCAN": {"their_sites'_distance_Å": 2.53, "shared_neighbours": 0, "change_in_relaxation_volume_Å³": 0.2, "host's_largest_move_Å": 0.09, "Ni": {"neighbours_Å": "3 Cu at 2.50, 4 Cu at 2.51, 4 Cu at 2.52", "off_its_site_Å": 0.03, "Bader_charge": -0.05, "moment_μB": 0.0}, "F": {"neighbours_Å": "1 Cu at 2.18, 2 Cu at 2.29, 2 Cu at 2.48", "off_its_site_Å": 0.46, "Bader_charge": -0.75, "moment_μB": 0.0}}}, {"distance_Å": 3.99, "binding_energy_eV": {"r²SCAN": 0.003, "PBEsol": -0.006, "RPBE": -0.006}, "of_which_the_corrections_eV": {"for_images": 0.0, "to_the_densest_mesh": -0.008}, "r²SCAN": {"their_sites'_distance_Å": 3.57, "shared_neighbours": 0, "change_in_relaxation_volume_Å³": 0.1, "host's_largest_move_Å": 0.07, "Ni": {"neighbours_Å": "1 Cu at 2.50, 5 Cu at 2.51, 6 Cu at 2.52", "off_its_site_Å": 0.0, "Bader_charge": -0.08, "moment_μB": 0.0}, "F": {"neighbours_Å": "1 Cu at 2.22, 1 Cu at 2.28, 1 Cu at 2.33, 1 Cu at 2.40, 1 Cu at 2.49, 1 Cu at 2.54", "off_its_site_Å": 0.43, "Bader_charge": -0.75, "moment_μB": 0.0}}}, {"distance_Å": 4.33, "binding_energy_eV": {"r²SCAN": -0.001, "PBEsol": -0.003, "RPBE": -0.005}, "of_which_the_corrections_eV": {"for_images": 0.0, "to_the_densest_mesh": -0.007}, "r²SCAN": {"their_sites'_distance_Å": 4.37, "shared_neighbours": 1, "change_in_relaxation_volume_Å³": 0.1, "host's_largest_move_Å": 0.07, "Ni": {"neighbours_Å": "1 Cu at 2.49, 1 Cu at 2.50, 2 Cu at 2.51, 7 Cu at 2.52, 1 Cu at 2.53", "off_its_site_Å": 0.01, "Bader_charge": -0.06, "moment_μB": 0.0}, "F": {"neighbours_Å": "1 Cu at 2.24, 1 Cu at 2.29, 1 Cu at 2.37, 1 Cu at 2.44, 1 Cu at 2.47, 1 Cu at 2.53", "off_its_site_Å": 0.4, "Bader_charge": -0.75, "moment_μB": 0.0}}}], "greatest_binding_energy_of_these_eV": {"r²SCAN": 0.003, "PBEsol": -0.003, "RPBE": -0.005}, "the_methods'_agreement": {"the_closest_form": "repels in r²SCAN, PBEsol and RPBE", "each_method's_lowest_form": "is within 0.02 eV of no binding in r²SCAN, PBEsol and RPBE", "methods_that_prefer_another_form_than_r²SCAN's_by_over_0.02_eV": "none"}, "atoms_near_r²SCAN's_lowest_pair_Å": "Ni 0.00 0.00 0.00; F -3.98 -0.04 -0.13; Cu -5.40 0.01 -1.84; Cu -5.39 -1.83 0.01; Cu -5.38 1.83 0.01; Cu -5.38 0.00 1.83; Cu -3.56 -1.81 -1.81; Cu -1.76 -1.78 0.00; Cu -1.77 1.78 0.00; Cu -1.76 0.00 -1.79; Cu -1.77 0.00 1.78; Cu 0.00 1.78 1.78; Cu 0.00 1.78 -1.78; Cu 1.77 0.00 1.79; Cu 0.00 -1.78 1.78; Cu 1.77 1.79 0.00; Cu 1.77 -1.79 0.00; Cu 0.00 -1.78 -1.78; Cu 1.78 0.00 -1.79; Cu -3.56 1.82 -1.81; Cu -3.56 -1.81 1.81; Cu -3.56 1.80 1.81; Cu -7.16 0.00 0.00", "run_times": ["a reference's energy against its size, by r²SCAN in VASP (1 atoms): 138 s on 32 vCPUs (AMD EPYC).", "a reference's energy against its size, by PBEsol in VASP (1 atoms): 50 s on 32 vCPUs (AMD EPYC).", "a reference's energy against its size, by RPBE in VASP (1 atoms): 55 s on 32 vCPUs (AMD EPYC).", "a relaxation by r²SCAN at the quick settings, in VASP, 11 runs (108 to 109 atoms): 539 to 5,265 s each on 32 vCPUs (AMD EPYC, Intel Xeon).", "the strained host, for its stiffness, by r²SCAN in VASP, 6 runs (1 atoms): 391 to 592 s each on 32 vCPUs (AMD EPYC).", "tests of the perfect cell for a distortion and a moment, by r²SCAN in VASP (108 atoms): 4,659 s on 32 vCPUs (AMD EPYC).", "a single point by r²SCAN at the final settings, and on a denser mesh with its density held, in VASP, 11 runs (108 to 109 atoms): 1,331 to 56,786 s each on 32 vCPUs (AMD EPYC, Intel Xeon).", "a search with the learned potential PET-MAD, 6 runs: 43 to 113 s each on 8 vCPUs (AMD EPYC, Intel Xeon).", "a single point by PBEsol at the final settings, in VASP, 8 runs (108 atoms): 366 to 17,805 s each on 32 vCPUs (AMD EPYC, Intel Xeon).", "a single point by RPBE at the final settings, in VASP, 8 runs (108 atoms): 449 to 17,573 s each on 32 vCPUs (AMD EPYC, Intel Xeon)."]}